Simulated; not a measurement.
{"formula": "Tl2Rh2PuO6", "space_group": "C2/m", "property": "band gap", "method": {"name": "HSE06, without phonons or spin–orbit coupling", "program": "dft", "known_error": "We have no test on such magnets, and in our tests on four magnetic dioxides of actinides HSE06 missed the measured gap by 0.3 eV on average."}, "notes": ["Whether the gap is direct is judged in the zone of the magnetic cell, which is twice as large as the crystal's primitive cell and folds its bands.", "Spin–orbit coupling, which is left out, may narrow this gap.", "In our tests on 202 insulators with thallium, it took 0.15 eV off the gap in the median, and up to 1.0.", "HSE06 with spin–orbit coupling isn't set up here for magnets.", "The remaining notes are on the crystal's structure and ground state.", "A partly filled 5f shell has several states in r²SCAN, and a calculation can end in one that is up to 0.1 eV per atom above the lowest, with another gap and another ranking of the magnetic orders.", "r²SCAN puts the filled 5f levels of plutonium too high and the empty ones too low, so the real gap may be much wider than r²SCAN's, as it was by 1.5 to 2 eV in our tests of three dioxides.", "r²SCAN can choose the wrong magnetic order, or give one to a crystal that really has none."], "caution": "The crystal's structure or ground state is in some doubt; see the notes after the results.", "structure": {"cell": {"a": 5.416, "b": 9.639, "c": 6.616, "beta": 89.97}, "sites": [["Tl", "4g", 0, 0.3351, 0], ["Rh", "4h", 0, 0.3344, 0.5], ["Pu", "2c", 0, 0, 0.5], ["O", "4i", 0.3594, 0, 0.6675], ["O", "8j", 0.1734, 0.1791, 0.3378]], "relaxed_in": "r²SCAN", "starting_structure": "a calculated one from the Alexandria database"}, "values": {"band_gap_eV": 1.44, "gap_type": "indirect", "least_direct_gap_eV": 1.71, "band_gap_with_spin_orbit_eV": null}, "ground_state": {"method": "r²SCAN", "program": "dft", "energy_above_hull_meV_per_atom": 58, "band_gap_eV": 0.07, "band_gap_with_spin_orbit_eV": 0.0, "magnetic_order": "antiferromagnetic", "kind_of_order_is_decided_in_this_method": false}, "notes_on_the_results": {"notes": ["The remaining notes are on the crystal's structure and ground state.", "The ground state's moments on plutonium are the spins alone, without the orbital moments that spin–orbit coupling brings. The real moments on plutonium, and their order, may be quite different, or they may vanish.", "The magnetic order is undecided, since the lowest states are too close to rank with confidence."]}, "run_times": {"this_property": ["HSE06 single point with band energies, 2 runs (22 atoms, 24 k-points, bands at 7 k-points, spin-polarised): 5.2 to 8.8 min each on 16 vCPUs.", "PBEsol+U single point, 2 runs (22 atoms, 8 k-points, spin-polarised): 19 to 32 s each on 4 vCPUs (Intel Xeon).", "PBEsol+U search for the lowest filling of the orbitals (22 atoms, 8 k-points, spin-polarised, light settings): 2.1 min on 4 vCPUs (Intel Xeon).", "Together these used 3.9 vCPU-hours."]}}